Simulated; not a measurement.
{"property": "binding energies and charge levels of a defect pair", "host": "quartz-type GeO₂", "formula": "GeO2", "space_group": "P3_121", "defect": "a vacancy of Ge next to a vacancy of O", "symbol": "v_Ge–v_O", "method": "The defects' values and the gaps are calculated by DFT, and not measured. The main ones are the hybrid HSE06's, with PBE0's and r²SCAN's beside them where those were obtained. The program is the DFT code, a plane-wave PAW code, at 420 eV, with one mean-value k-point in each supercell. In every functional the cell is held at r²SCAN's lattice, and the host's sites and the distances between them are r²SCAN's. At each charge r²SCAN relaxed many starts in the small cell (sites, bonds made or broken, spins and random moves), and the best of those in the main cell. HSE06 then relaxed the best few at the charges that might be stable, with further starts where a carrier might settle on one atom. PBE0, whose gap is wider, relaxed HSE06's lowest states again. Charged cells have Kumagai and Oba's correction (Phys. Rev. B 89, 195205), by our own code, with the static permittivity. Band edges are the perfect crystal's in the same functional, a hybrid's from a coarse mesh plus r²SCAN's change to a fine one, and they aren't shifted to the measured gap. As a check of the size, r²SCAN's lowest structures were relaxed again in the large cell. There is no spin–orbit coupling, dispersion term or vibrational energy. Each run's spin is collinear and fixed. Open shells with no net spin were tried only on dangling bonds in a covalent crystal, or where some moments had turned over by themselves. Holes on separate anions were mostly tried only with parallel spins, so their net spin is undecided.", "known_error": "Against 60 measured levels of pairs, most of them in Si and none a deep one in an oxide, this method's HSE06 missed by 0.09 eV on average and by at most 0.42, so close levels or spins may be in the wrong order, and 14 of the 60 came out metastable or at or beyond a band's edge. Against 18 measured binding energies HSE06 missed by 0.21 eV on average and by at most 0.74, nearly always binding too strongly. Other functionals' values weren't checked against measurements. Levels in wide-gap oxides and nitrides are probably less sure, since they move with the share of exact exchange. The large cell moved about 95% of r²SCAN's levels and bindings by 0.09 eV or less, though it tends to move a layered host's further. Searching 61 defects again, with three times the random moves, found a lower state in HSE06 for 5 of them, by 0.2 to 0.5 eV, and at 7 of 183 stable charges.", "definitions": "The two parts are nearest neighbours of their kinds of site, and an interstitial lies beside its partner or on an atom beside it. A binding energy is the separate parts' energy less the pair's, so it's positive where they attract. At a fixed charge the parts share it in the cheapest way that their counted states allow, which may leave a hole (h⁺) or an electron (e⁻) to the crystal. At a given Fermi level each has its own stable charge, and electrons come and go at that level. A neutral defect is the lowest of its neutral state and its charged ones with their carriers given to the crystal, at the band's edge or self-trapped. Each charge has the lowest sites, shape and spin that were found for it, so a level may join states on unlike sites. Levels are thermodynamic. Stable charges, structures and unlabelled values are HSE06's. A level at or just beyond an edge is of a localised state, and may lie inside the real gap, above all where HSE06's is too narrow. Another functional's values are for the same charges, from its own valence band, and may lie outside its own gap. They're left out where no such state was obtained in it, or its lowest isn't counted. A state isn't counted if a carrier has over 30% of its weight spread on the far half of the atoms, so shallow, hydrogen-like levels are missing, and such a donor or acceptor shows as charged across the gap. Nor is one in which the host breaks down at an extreme charge, by joining its anions with more holes than the parts bring or by further atoms leaving their sites, though most that have a milder charge's shape do count, as do most pairs with v_O at +2. Such states weren't searched in full. A state's energy is its cell's less the perfect cell's, with its electrons exchanged at the valence band's top and no reservoir for its atoms. Its nearest atoms are in Å from its middle. An atom's moment is the spin in its share of the cell, which can be a neighbour's dangling bond's. A small v is a vacancy.", "notes_with_values_in_HSE06_unless_they_name_another_method": ["Some of these results are doubtful; see the notes after them."], "band_gap_eV": {"HSE06": 5.47, "PBE0": 6.21, "r2SCAN": 4.22}, "binding_energies": {"at_fixed_charge": [{"reaction": "v_Ge(0) + v_O(+1) → v_Ge–v_O(+1)", "binding_eV": {"HSE06": 4.06, "r2SCAN": 4.01}}, {"reaction": "v_Ge(0) + v_O(0) → v_Ge–v_O(0)", "binding_eV": {"HSE06": 3.8, "PBE0": 3.81, "r2SCAN": 3.75, "r2SCAN_in_the_large_cell": 3.89}}, {"reaction": "v_Ge(-2) + v_O(0) → v_Ge–v_O(-2)", "binding_eV": {"HSE06": 3.12, "PBE0": 3.12, "r2SCAN": 3.17, "r2SCAN_in_the_large_cell": 3.18}}, {"reaction": "v_Ge(-4) + v_O(0) → v_Ge–v_O(-4)", "binding_eV": {"HSE06": 1.47, "PBE0": 1.48, "r2SCAN": 1.47, "r2SCAN_in_the_large_cell": 1.32}}], "by_fermi_level_in_HSE06": [{"fermi_level": "the host's own trapped hole's", "reaction": "v_Ge(0) + v_O(+2) + e⁻ → v_Ge–v_O(+1)", "doubt": "Undecided, since in HSE06 it would move by -2.0 eV with the rearranged states that aren't counted.", "binding_eV": {"HSE06": 0.89}}, {"fermi_level": "mid-gap", "reaction": "v_Ge(0) + v_O(0) → v_Ge–v_O(0)", "binding_eV": {"HSE06": 3.8}}, {"fermi_level": "the conduction band's bottom", "reaction": "v_Ge(-4) + v_O(0) → v_Ge–v_O(-4)", "binding_eV": {"HSE06": 1.47}}], "between_neutral_defects_in_HSE06": {"binding_eV": {"HSE06": 3.8}, "with_their_carriers_in_the_crystal": []}}, "stable_charges_in_HSE06": [1, 0, -2, -4], "charge_transition_levels": [{"transition": "(+1/0)", "above_valence_band_eV": {"HSE06": 2.06, "PBE0": 2.47, "r2SCAN": 1.26, "r2SCAN_in_the_large_cell": 0.88}, "below_conduction_band_in_HSE06_eV": 3.4}, {"transition": "(0/-2)", "above_valence_band_eV": {"HSE06": 3.87, "PBE0": 4.26, "r2SCAN": 2.83, "r2SCAN_in_the_large_cell": 3.01}, "below_conduction_band_in_HSE06_eV": 1.6}, {"transition": "(-2/-4)", "above_valence_band_eV": {"HSE06": 5.42, "PBE0": 5.81, "r2SCAN": 4.42, "r2SCAN_in_the_large_cell": 4.52}, "below_conduction_band_in_HSE06_eV": 0.05}], "levels_of_metastable_charges_between": [{"transition": "(0/-1)", "above_valence_band_eV": {"HSE06": 4.13, "r2SCAN": 2.94}, "below_conduction_band_in_HSE06_eV": 1.34}, {"transition": "(-1/-2)", "above_valence_band_eV": {"HSE06": 3.61, "r2SCAN": 2.72}, "below_conduction_band_in_HSE06_eV": 1.86}, {"transition": "(-3/-4)", "above_valence_band_eV": {"HSE06": 5.12, "r2SCAN": 4.2}, "below_conduction_band_in_HSE06_eV": 0.35}], "parts_alone": {"v_Ge": {"stable_charges_in_HSE06": [0, -2, -4], "charge_transition_levels": [{"transition": "(0/-2)", "above_valence_band_eV": {"HSE06": 3.53, "PBE0": 3.92, "r2SCAN": 2.54, "r2SCAN_in_the_large_cell": 2.65}, "below_conduction_band_in_HSE06_eV": 1.94}, {"transition": "(-2/-4)", "above_valence_band_eV": {"HSE06": 4.59, "PBE0": 4.99, "r2SCAN": 3.57, "r2SCAN_in_the_large_cell": 3.59}, "below_conduction_band_in_HSE06_eV": 0.87}], "levels_of_metastable_charges_between": [{"transition": "(0/-1)", "above_valence_band_eV": {"HSE06": 3.72, "PBE0": 4.1, "r2SCAN": 2.69, "r2SCAN_in_the_large_cell": 2.73}, "below_conduction_band_in_HSE06_eV": 1.75}, {"transition": "(-1/-2)", "above_valence_band_eV": {"HSE06": 3.33, "PBE0": 3.73, "r2SCAN": 2.38, "r2SCAN_in_the_large_cell": 2.58}, "below_conduction_band_in_HSE06_eV": 2.13}, {"transition": "(-2/-3)", "above_valence_band_eV": {"HSE06": 4.99, "PBE0": 5.38, "r2SCAN": 3.89, "r2SCAN_in_the_large_cell": 3.76}, "below_conduction_band_in_HSE06_eV": 0.48}, {"transition": "(-3/-4)", "above_valence_band_eV": {"HSE06": 4.19, "PBE0": 4.6, "r2SCAN": 3.24, "r2SCAN_in_the_large_cell": 3.41}, "below_conduction_band_in_HSE06_eV": 1.27}]}, "v_O": {"stable_charges_in_HSE06": [2, 0], "charge_transition_levels": [{"transition": "(+2/0)", "above_valence_band_eV": {"HSE06": 2.5, "PBE0": 2.9, "r2SCAN": 1.62, "r2SCAN_in_the_large_cell": 1.58}, "below_conduction_band_in_HSE06_eV": 2.97}], "levels_of_metastable_charges_between": [{"transition": "(+2/+1)", "above_valence_band_eV": {"HSE06": 3.19, "r2SCAN": 2.24}, "below_conduction_band_in_HSE06_eV": 2.27}, {"transition": "(+1/0)", "above_valence_band_eV": {"HSE06": 1.81, "r2SCAN": 1.0}, "below_conduction_band_in_HSE06_eV": 3.66}], "levels_at_or_just_beyond_an_edge_in_HSE06": [{"transition": "(0/-1)", "above_valence_band_eV": {"HSE06": 5.76, "PBE0": 6.16, "r2SCAN": 4.67, "r2SCAN_in_the_large_cell": 4.69}, "below_conduction_band_in_HSE06_eV": -0.29, "below_conduction_band_in_PBE0_eV": 0.05}]}}, "states": [{"method": "HSE06", "charge": 1, "stable_for_fermi_levels_eV": [0.0, 2.06], "net_spin_μB": 1, "structure": "One Ge lies between the sites, with 4 O at 1.70 to 1.92 Å. One O lies between the sites, with 1 O at 1.44 Å and 1 Ge at 1.81 Å. A 4-fold site of Ge is empty, 1.26 Å from the Ge and 4.17 Å from the O. A 2-fold site of O is empty, 2.99 Å from the Ge and 2.54 Å from the O. A 4-fold site of Ge is empty, 4.39 Å from the Ge and 1.19 Å from the O. A 2-fold site of O is empty, 5.63 Å from the Ge and 1.43 Å from the O. Those two atoms are 5.42 Å apart. Its largest moments, in μB, are 0.96 on O.", "energy_eV": {"HSE06": 4868.244}, "of_which_Kumagai_Oba_correction_eV": 0.023, "nearest_atoms": ["Ge 2.23 -0.94 -2.17", "O -1.39 0.15 1.70", "O -1.72 -1.20 2.10", "Ge -2.50 1.31 2.54", "O 3.17 -0.99 -0.76", "O 1.05 -2.18 -2.12", "O 1.46 0.50 -2.71", "O -1.83 -0.79 -0.92", "O 3.59 -1.22 -3.51", "O -3.27 2.51 1.56"], "next_state_found": {"method": "HSE06", "higher_by_eV": {"HSE06": 0.16}, "net_spin_μB": 1, "structure": "One O lies between the sites, with 2 Ge at 1.72 to 1.74 Å. One O lies between the sites, with 2 Ge at 1.75 to 1.77 Å. One O lies between the sites, with 1 O at 1.29 Å and 1 Ge at 2.06 Å. One Ge lies between the sites, with 4 O at 1.74 to 1.81 Å. A 2-fold site of O is empty, 1.42 Å from the O and 4.05 Å from the O. A 2-fold site of O is empty, 1.47 Å from the O, 1.81 Å from the O and 5.16 Å from the O. A 4-fold site of Ge is empty, 3.10 Å from the O, 1.36 Å from the O and 4.22 Å from the O. A 2-fold site of O is empty, 3.98 Å from the O, 1.04 Å from the O and 2.57 Å from the O. A 4-fold site of Ge is empty, 5.68 Å from the O, 2.67 Å from the O and 1.37 Å from the O. A 2-fold site of O is empty, 6.63 Å from the O, 3.81 Å from the O and 1.61 Å from the O. Its largest moments, in μB, are 0.53 on O and 0.46 on O."}}, {"method": "HSE06", "charge": 0, "stable_for_fermi_levels_eV": [2.06, 3.87], "net_spin_μB": 0, "structure": "One O lies between the sites, with 2 Ge at 1.73 to 1.74 Å. One O lies between the sites, with 2 Ge at 1.75 to 1.76 Å. One O lies between the sites, with 1 O at 1.44 Å and 1 Ge at 1.81 Å. One Ge lies between the sites, with 4 O at 1.75 to 1.79 Å. A 2-fold site of O is empty, 1.45 Å from the O and 4.03 Å from the O. A 2-fold site of O is empty, 1.46 Å from the O, 1.79 Å from the O and 5.13 Å from the O. A 4-fold site of Ge is empty, 3.08 Å from the O, 1.36 Å from the O and 4.18 Å from the O. A 2-fold site of O is empty, 3.97 Å from the O, 1.05 Å from the O and 2.52 Å from the O. A 4-fold site of Ge is empty, 5.68 Å from the O, 2.69 Å from the O and 1.31 Å from the O. A 2-fold site of O is empty, 6.63 Å from the O, 3.82 Å from the O and 1.52 Å from the O.", "energy_eV": {"HSE06": 4870.308}, "of_which_Kumagai_Oba_correction_eV": 0, "nearest_atoms": ["O -1.37 -2.83 0.70", "O 0.07 -0.32 -0.06", "O 1.03 2.30 -1.90", "Ge 0.79 0.60 1.25", "Ge -0.85 -1.75 -0.54", "O 2.44 2.02 -2.04", "O 1.68 2.11 0.89", "Ge 0.61 3.93 -2.58", "Ge -1.97 -4.35 1.31", "O 2.01 -0.45 1.92", "O -0.46 0.77 2.47", "O -0.09 5.14 -1.56", "O -2.46 -5.58 0.20"], "next_state_found": {"method": "HSE06", "higher_by_eV": {"HSE06": 0.63}, "net_spin_μB": 0, "structure": "One Ge lies between the sites, with 4 O at 1.70 to 1.95 Å. One O lies between the sites, with 1 O at 1.44 Å and 1 Ge at 1.81 Å. A 4-fold site of Ge is empty, 1.19 Å from the Ge and 4.16 Å from the O. A 2-fold site of O is empty, 2.93 Å from the Ge and 2.51 Å from the O. A 4-fold site of Ge is empty, 4.33 Å from the Ge and 1.24 Å from the O. A 2-fold site of O is empty, 5.57 Å from the Ge and 1.45 Å from the O. Those two atoms are 5.34 Å apart. Of the host's other atoms, these have drawn together: Ge–O from 3.42 to 1.94 Å."}}, {"method": "HSE06", "charge": -1, "stable_for_fermi_levels_eV": null, "net_spin_μB": 1, "structure": "One O lies between the sites, with 2 Ge at 1.72 to 1.74 Å. One O lies between the sites, with 2 Ge at 1.75 Å. A 2-fold site of O is empty, 1.09 Å from the O and 3.83 Å from the O. A 2-fold site of O is empty, 1.79 Å from the O and 1.58 Å from the O. A 2-fold site of O is empty, 4.19 Å from the O and 1.26 Å from the O. A 4-fold site of Ge is empty, 5.90 Å from the O and 2.91 Å from the O. Those two atoms are 3.01 Å apart. Of the host's other atoms, these have drawn together: O–Ge from 3.38 to 1.74 Å and Ge–O from 3.63 to 1.93 Å. Its largest moments, in μB, are 0.95 on O.", "energy_eV": {"HSE06": 4874.435}, "of_which_Kumagai_Oba_correction_eV": 0.458}, {"method": "HSE06", "charge": -2, "stable_for_fermi_levels_eV": [3.87, 5.42], "net_spin_μB": 0, "structure": "One O lies between the sites, with 2 Ge at 1.73 to 1.75 Å. One O lies between the sites, with 2 Ge at 1.74 to 1.75 Å. A 2-fold site of O is empty, 1.04 Å from the O and 3.79 Å from the O. A 2-fold site of O is empty, 1.85 Å from the O and 1.54 Å from the O. A 2-fold site of O is empty, 4.24 Å from the O and 1.30 Å from the O. A 4-fold site of Ge is empty, 5.95 Å from the O and 2.95 Å from the O. Those two atoms are 3.01 Å apart. Of the host's other atoms, these have drawn together: O–Ge from 3.38 to 1.73 Å and Ge–O from 3.63 to 1.91 Å.", "energy_eV": {"HSE06": 4878.04}, "of_which_Kumagai_Oba_correction_eV": 1.388, "nearest_atoms": ["O -1.24 -1.95 0.44", "O 0.42 0.51 -0.04", "Ge 1.23 1.45 1.19", "Ge -0.56 -0.80 -0.65", "O 1.16 4.62 -0.57", "Ge -1.69 -3.44 1.24", "O 2.23 2.84 0.91", "O 2.96 3.03 -2.28", "Ge 2.61 4.61 0.66", "O -1.98 -4.87 0.29", "O -3.05 -3.12 2.25", "O 0.01 4.52 -3.40", "O 4.37 4.40 1.40", "Ge -4.72 -3.48 2.68"], "next_state_found": {"method": "HSE06", "higher_by_eV": {"HSE06": 0.31}, "net_spin_μB": 0, "structure": "One O lies between the sites, with 2 Ge at 1.74 to 1.75 Å. One O lies between the sites, with 2 Ge at 1.75 to 1.76 Å. One Ge lies between the sites, with 4 O at 1.75 to 1.78 Å. A 2-fold site of O is empty, 1.19 Å from the O, 3.98 Å from the O and 5.39 Å from the Ge. A 2-fold site of O is empty, 1.68 Å from the O, 1.74 Å from the O and 2.75 Å from the Ge. A 4-fold site of Ge is empty, 3.29 Å from the O, 1.33 Å from the O and 1.05 Å from the Ge. A 2-fold site of O is empty, 4.09 Å from the O, 1.10 Å from the O and 1.46 Å from the Ge. A 4-fold site of Ge is empty, 5.80 Å from the O, 2.74 Å from the O and 2.36 Å from the Ge. Of the host's other atoms, these have drawn together: O–Ge from 3.42 to 2.04 Å."}}, {"method": "HSE06", "charge": -3, "stable_for_fermi_levels_eV": null, "net_spin_μB": 1, "structure": "One O lies between the sites, with 2 Ge at 1.73 to 1.89 Å. One O lies between the sites, with 2 Ge at 1.73 to 1.91 Å. A 2-fold site of O is empty, 3.91 Å from the O and 3.69 Å from the O. A 2-fold site of O is empty, 1.22 Å from the O and 3.83 Å from the O. A 4-fold site of Ge is empty, 2.92 Å from the O and 2.90 Å from the O. A 2-fold site of O is empty, 3.86 Å from the O and 1.24 Å from the O. Those two atoms are 4.82 Å apart. Of the host's other atoms, these have drawn together: O–Ge from 3.42 to 1.99 Å. Its largest moments, in μB, are 0.62 on Ge.", "energy_eV": {"HSE06": 4883.755}, "of_which_Kumagai_Oba_correction_eV": 2.503}, {"method": "HSE06", "charge": -4, "stable_for_fermi_levels_eV": [5.42, 5.47], "net_spin_μB": 0, "structure": "One O lies between the sites, with 2 Ge at 1.72 to 1.90 Å. One O lies between the sites, with 2 Ge at 1.75 to 1.76 Å. One O lies between the sites, with 2 Ge at 1.73 to 1.92 Å. A 2-fold site of O is empty, 1.25 Å from the O, 1.35 Å from the O and 6.49 Å from the O. A 2-fold site of O is empty, 3.87 Å from the O, 1.67 Å from the O and 3.79 Å from the O. A 4-fold site of Ge is empty, 5.39 Å from the O, 3.38 Å from the O and 2.87 Å from the O. A 2-fold site of O is empty, 6.68 Å from the O, 4.34 Å from the O and 1.19 Å from the O. A 2-fold site of O is empty, 6.03 Å from the O, 4.20 Å from the O and 3.91 Å from the O. Of the host's other atoms, these have drawn together: Ge–O from 3.42 to 1.97 Å.", "energy_eV": {"HSE06": 4888.875}, "of_which_Kumagai_Oba_correction_eV": 4.151, "nearest_atoms": ["O 3.23 -1.62 -1.85", "O 1.83 -0.03 -0.37", "O -2.68 2.41 0.69", "Ge -0.90 -2.19 2.04", "Ge 1.66 -0.91 -1.89", "Ge -3.25 2.04 2.28", "Ge 3.40 -0.05 0.40", "Ge 4.24 -2.40 -3.26", "Ge -3.83 3.93 0.48", "O -2.08 -1.34 -1.64", "O 3.25 1.45 1.30", "Ge -0.99 -2.20 -3.03"], "next_state_found": {"method": "HSE06", "higher_by_eV": {"HSE06": 0.13}, "net_spin_μB": 0, "structure": "One O lies between the sites, with 2 Ge at 1.74 to 1.89 Å. One O lies between the sites, with 2 Ge at 1.73 to 1.92 Å. A 2-fold site of O is empty, 1.26 Å from the O and 3.80 Å from the O. A 4-fold site of Ge is empty, 2.93 Å from the O and 2.84 Å from the O. A 2-fold site of O is empty, 3.85 Å from the O and 1.17 Å from the O. A 2-fold site of O is empty, 3.76 Å from the O and 3.88 Å from the O. Those two atoms are 4.79 Å apart. Of the host's other atoms, these have drawn together: Ge–O from 3.42 to 1.99 Å."}}], "search": {"charges_tried": [-6, -5, -4, -3, -2, -1, 0, 1, 2], "r2SCAN_relaxations_in_the_small_cell": 416, "r2SCAN_relaxations_in_the_main_cell": 60, "HSE06_relaxations": 38}, "host_crystal": {"lattice": "relaxed in r²SCAN", "primitive_cell_Å": ["4.9865 0.0000 0.0000", "-2.4932 4.3184 0.0000", "0.0000 0.0000 5.6772"], "atoms_Å": ["Ge 2.2495 0.0000 1.8924", "Ge -1.1247 1.9481 3.7848", "Ge 1.3685 2.3703 0.0000", "O -1.2737 3.0090 2.4028", "O 0.5242 1.7109 4.2952", "O 0.7495 3.9169 0.5104", "O 3.2427 0.4015 3.2744", "O 1.2196 1.3094 1.3820", "O 3.0174 2.6075 5.1668"], "static_permittivity_in_r2SCAN_xx_yy_zz": [5.9, 5.9, 6.0], "supercells": {"small": {"atoms": 72, "nearest_image_Å": 10.3}, "main": {"atoms": 126, "nearest_image_Å": 12.4, "matrix": [[0, 1, -2], [2, -1, 0], [-3, -2, 0]], "k_point": [0.23, 0.353, -0.208]}, "large": {"atoms": 270, "nearest_image_Å": 16}}}, "notes_on_the_results": {"notes_with_values_in_HSE06_unless_they_name_another_method": ["v_Ge–v_O(0) has more of the host's atoms off their sites than at -2, so its further carriers may be held by the rearranged host as much as by the defect.", "v_Ge–v_O(0) moves, in r²SCAN, by -0.25 eV in the large cell, so its energy isn't converged with the size.", "v_Ge–v_O(-4) has more of the host's atoms off their sites than at -2, so its further carriers may be held by the rearranged host as much as by the defect.", "v_Ge–v_O(-4) moves, in r²SCAN, by +0.31 eV in the large cell, so its energy isn't converged with the size.", "v_Ge–v_O(-4) has a charge correction of 4.2 eV, so its energy is less sure.", "v_Ge–v_O(-4) fits a point charge poorly, so its correction may be off by 0.6 eV, by a rough estimate.", "In r²SCAN, at some Fermi levels, the atoms of v_Ge–v_O are lower as another defect of charge +2, which isn't counted. There: One Ge lies between the sites, with 4 O at 1.71 to 1.93 Å. One Ge lies between the sites, with 4 O at 1.71 to 1.94 Å. One O lies 0.46 Å from a 4-fold site of Ge, with 2 O at 1.44 Å. A 4-fold site of Ge is empty, 1.37 Å from the Ge and 3.34 Å from the O. A 4-fold site of Ge is empty, 1.26 Å from the Ge and 3.30 Å from the O. A 2-fold site of O is empty, 3.00 Å from the Ge, 5.74 Å from the Ge and 2.04 Å from the O. A 2-fold site of O is empty, 5.64 Å from the Ge, 3.10 Å from the Ge and 2.06 Å from the O.", "No state of v_Ge–v_O(-5) was found, as each relaxation that ended had changed it into other defects or distorted the whole cell.", "v_Ge–v_O(+2) has a state in which atoms of the host have joined or left their sites to take the further holes, which isn't counted. It would lie under the less positive charges for a Fermi level below 2.06 eV.", "v_Ge(-4) has a charge correction of 4.1 eV, so its energy is less sure.", "v_Ge(-4) fits a point charge poorly, so its correction may be off by 0.3 eV, by a rough estimate.", "In r²SCAN, at some Fermi levels, the atoms of v_Ge are lower as another defect of charge +2, which isn't counted. There: One Ge lies between the sites, with 4 O at 1.71 to 1.93 Å. One O lies 0.35 Å from a 4-fold site of Ge, with 3 O at 1.43 to 1.49 Å. A 2-fold site of O is empty, 3.05 Å from the Ge and 2.02 Å from the O. A 4-fold site of Ge is empty, 1.32 Å from the Ge and 3.39 Å from the O. The two empty sites are 1.75 Å apart. Those two atoms are 4.67 Å apart.", "v_Ge(+1) has a state in which atoms of the host have joined or left their sites to take the further holes, which isn't counted. It would lie under the less positive charges for a Fermi level below 2.08 eV.", "v_Ge(+2) has a state in which atoms of the host have joined or left their sites to take the further holes, which isn't counted. It would lie under the less positive charges for a Fermi level below 2.06 eV.", "In HSE06 the host traps a hole by itself, 0.03 eV from the band's edge, so a further one that a defect holds no more than 0.05 eV deeper isn't counted."]}, "run_times": ["search of many r²SCAN relaxations, four at a time, in the small cell, 15 runs (70 to 71 atoms): 391 to 1,482 s each on 16 vCPUs (AMD EPYC).", "r²SCAN relaxation, in the main cell, 61 runs: 32 to 988 s each on 8 vCPUs (AMD EPYC, Intel Xeon).", "HSE06 band edges, in the primitive cell (9 atoms): 16 s on 32 vCPUs (AMD EPYC).", "r²SCAN band edges, in the primitive cell, 2 runs (9 atoms): 5 to 15 s each on 32 vCPUs (AMD EPYC).", "HSE06 relaxation, in the main cell, 39 runs: 5 to 33 s each on one H100.", "r²SCAN relaxation, in the large cell, 5 runs: 4 to 14 s each on one H100.", "PBE0 relaxation, in the main cell, 5 runs: 5 to 10 s each on one H100.", "PBE0 band edges, in the primitive cell (9 atoms): 15 s on 32 vCPUs (AMD EPYC)."]}